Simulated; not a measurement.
{"solid": "MoAl5", "about": "A crystal that was tested as a rival to conductors in their atomic layer deposition. It may be unstable, or no solid at these temperatures. It was relaxed from 3 structures of databases, of which the lowest goes on, with no shaking. No other forms were searched, so this needn't be the lowest or the usual one.", "method": "Plane-wave PAW DFT, with no Hubbard U or spin–orbit coupling. rev-vdW-DF2 made the structures, and the other functionals are single points on those. Each energy had a search for lower electronic states, and is extrapolated to no smearing. optB88-vdW is close kin to rev-vdW-DF2, so their agreement shows little, and RPBE has no dispersion, which leaves layered and molecular crystals strained or unbound. Every functional's thermal terms come from rev-vdW-DF2's harmonic phonons (by phonopy), at a fixed volume, with no electronic, magnetic or configurational entropy. Melting, sublimation and other changes of phase are ignored.", "lab_check": "Against 26 measured enthalpies of formation of silicides and aluminides, the mean absolute error was 0.032 eV an atom (5.9% of the mean size) in rev-vdW-DF2, 0.046 (8.6%) in r²SCAN+rVV10, 0.049 (9.1%) in optB88-vdW and 0.026 (4.8%) in RPBE. In rev-vdW-DF2, 226 differences between them of over 0.1 eV an atom (0.29 on average) were 15% off, and 100% had the right sign. So rev-vdW-DF2 met our pass mark (0.07 eV an atom and 15%, with differences under 50% off and 85% right in sign). Other solids weren't checked.", "formation_in_eV_an_atom": {"from": "solid Mo and solid Al", "static_energy": {"rev-vdW-DF2": -0.231, "r²SCAN+rVV10": -0.264, "optB88-vdW": -0.235, "RPBE": -0.234}, "agreement_on_that": "The methods agree on the sign, and range over 0.03 eV an atom, or 14% of their mean.", "enthalpy_at_298_K": {"rev-vdW-DF2": -0.228, "r²SCAN+rVV10": -0.261, "optB88-vdW": -0.232, "RPBE": -0.231}, "free_energy_at_200_°C": {"rev-vdW-DF2": -0.207, "r²SCAN+rVV10": -0.24, "optB88-vdW": -0.211, "RPBE": -0.21}, "free_energy_at_300_°C": {"rev-vdW-DF2": -0.202, "r²SCAN+rVV10": -0.235, "optB88-vdW": -0.206, "RPBE": -0.205}, "free_energy_at_400_°C": {"rev-vdW-DF2": -0.197, "r²SCAN+rVV10": -0.23, "optB88-vdW": -0.201, "RPBE": -0.2}}, "in_rev-vdW-DF2": {"space_group": "P6_322 (182)", "volume_in_Å³_an_atom": 15.4, "shortest_distances_in_Å": {"Al–Al": 2.746, "Al–Mo": 2.746}, "structure": {"cell": {"a_Å": 4.908, "b_Å": 4.908, "c_Å": 8.858, "alpha": 90.0, "beta": 90.0, "gamma": 120.0}, "fractional_positions": "Al 0.6616 0.0000 0.0000; Al 0.0000 0.6616 0.0000; Al 0.6616 0.6616 0.5000; Al 0.0000 0.0000 0.7500; Al 0.3384 0.0000 0.5000; Al 0.6667 0.3333 0.2500; Al 0.3384 0.3384 0.0000; Al 0.0000 0.0000 0.2500; Al 0.3333 0.6667 0.7500; Al 0.0000 0.3384 0.5000; Mo 0.3333 0.6667 0.2500; Mo 0.6667 0.3333 0.7500"}, "other_forms": [{"space_group": "R-3c (167)", "higher_by_eV_an_atom": 0.006}, {"space_group": "P321 (150)", "higher_by_eV_an_atom": 0.004}], "phonons": {"atoms_in_the_supercell": 36, "highest_in_cm⁻¹_with_no_LO–TO_splitting": 397, "zero_point_energy_in_eV_an_atom": 0.045, "entropy_at_298_K_in_J/K_a_mole_of_formula_units": 143.1}}, "run_times": ["rev-vdW-DF2 relaxation of a crystal, 3 runs (12 to 60 atoms): 6 to 37 s each on 16 vCPUs (AMD EPYC).", "rev-vdW-DF2 single point, with a search for lower electronic states, 3 runs (12 to 60 atoms): 16 to 103 s each on 16 vCPUs (AMD EPYC).", "r²SCAN+rVV10 single point, with a search for lower electronic states (12 atoms): 21 s on 16 vCPUs (AMD EPYC).", "optB88-vdW single point, with a search for lower electronic states (12 atoms): 17 s on 16 vCPUs (AMD EPYC).", "RPBE single point, with a search for lower electronic states (12 atoms): 12 s on 16 vCPUs (AMD EPYC).", "rev-vdW-DF2 forces for phonopy's finite displacements, in the DFT code (36 atoms): 33 s on 16 vCPUs (AMD EPYC)."]}